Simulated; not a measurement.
{"formula": "KTlAg2Cl6", "space_group": "R3", "property": "electric field gradients and quadrupole couplings", "method": {"name": "r²SCAN+rVV10", "program": "dft", "known_error": "In our tests on 74 crystals, 83 quadrupole couplings of various elements lay typically 10% from the measured ones, and within 25% four times in five, though small ones can be far off."}, "notes": ["The gradients are for atoms at rest. Vzz is the tensor's principal value of largest size. A coupling is the size of eQVzz/h, for the isotope's tabulated quadrupole moment Q (Stone, IAEA, INDC(NDS)-0833, 2021). A site's number counts its element's sites in the structure's order.", "Spin–orbit coupling is left out, which can move the gradients at and beside Tl. In our tests it moved some heavy elements' by next to nothing, and Bi's in Bi₂Se₃ by over half.", "We haven't compared a gradient at Tl with measurement, so the known error doesn't cover it.", "The remaining notes are on the crystal's structure and ground state.", "r²SCAN+rVV10 puts Cu's and Ag's filled d levels too high, so such a compound's gap is typically 1 to 2 eV too narrow, and can close."], "caution": "Some of these results are doubtful; see the notes after them.", "values": {"sites": {"K": {"Vzz_1e21_V_per_m2": 0.84, "asymmetry": 0.0, "isotope": "39K", "quadrupole_coupling_size_MHz": 1.22, "highest_NQR_line_MHz": 0.611}, "Tl": {"Vzz_1e21_V_per_m2": -0.56, "asymmetry": 0.0}, "Ag1": {"Vzz_1e21_V_per_m2": -0.94, "asymmetry": 0.0}, "Ag2": {"Vzz_1e21_V_per_m2": 1.39, "asymmetry": 0.0}, "Cl1": {"Vzz_1e21_V_per_m2": 13.3, "asymmetry": 0.65, "Vzz_axis": "towards a neighbouring Tl", "isotope": "35Cl", "quadrupole_coupling_size_MHz": 26.3, "highest_NQR_line_MHz": 14.1}, "Cl2": {"Vzz_1e21_V_per_m2": 9.33, "asymmetry": 1.0, "isotope": "35Cl", "quadrupole_coupling_size_MHz": 18.4, "highest_NQR_line_MHz": 10.6}}}, "structure": {"cell": {"a": 6.911, "c": 18.969}, "sites": [["K", "3a", 0, 0, 0], ["Tl", "3a", 0, 0, 0.4815], ["Ag", "3a", 0, 0, 0.2888], ["Ag", "3a", 0, 0, 0.8081], ["Cl", "9b", 0.011, 0.3434, 0.2202], ["Cl", "9b", 0.0157, 0.6075, 0.0599]], "relaxed_in": "r²SCAN+rVV10", "starting_structure": "a calculated one from the Alexandria database"}, "ground_state": {"method": "r²SCAN+rVV10", "program": "dft", "energy_above_hull_meV_per_atom": 33, "magnetic_order": "none"}, "notes_on_the_results": {"notes": ["By Löwdin's projections, Cl1's p orbital along the axis of Vzz holds 1.68 electrons, and the two across it 1.91 each on average; Cl2's p orbital along the axis of Vzz holds 1.71 electrons, and the two across it 1.90 each on average. These counts move charge from anions to cations, so they compare only between sites with like neighbours, and to about 0.03 electron. In our tests such counts followed large changes of a gradient, but not always those of about 10%.", "Where the asymmetry is near 1, Vzz's sign and axis say little."]}, "run_times": {"this_property": ["r²SCAN+rVV10 single point with electric field gradients (10 atoms, 196 k-points): 52 s on 4 vCPUs (Intel Xeon).", "r²SCAN+rVV10 single point (10 atoms, 196 k-points): 55 s on 4 vCPUs (Intel Xeon).", "Together these used 7.1 vCPU-minutes."]}}